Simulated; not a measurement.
{"formula": "BaGe(PO4)2", "space_group": "C2/m", "property": "electric field gradients and quadrupole couplings", "method": {"name": "r²SCAN", "program": "dft", "known_error": "In our tests on 74 crystals, 83 quadrupole couplings of various elements lay typically 10% from the measured ones, and within 25% four times in five, though small ones can be far off."}, "notes": ["The gradients are for atoms at rest. Vzz is the tensor's principal value of largest size. A coupling is the size of eQVzz/h, for the isotope's tabulated quadrupole moment Q (Stone, IAEA, INDC(NDS)-0833, 2021). A site's number counts its element's sites in the structure's order.", "The remaining notes are on the crystal's structure and ground state.", "The gap in r²SCAN is typically 20 to 30% too narrow, by our tests."], "values": {"sites": {"Ba": {"Vzz_1e21_V_per_m2": -11.6, "asymmetry": 0.23, "isotope": "137Ba", "quadrupole_coupling_size_MHz": 66.2, "highest_NQR_line_MHz": 33.4}, "Ge": {"Vzz_1e21_V_per_m2": -2.63, "asymmetry": 0.55, "isotope": "73Ge", "quadrupole_coupling_size_MHz": 12.5, "highest_NQR_line_MHz": 2.03}, "P": {"Vzz_1e21_V_per_m2": -2.65, "asymmetry": 0.07}, "O1": {"Vzz_1e21_V_per_m2": 13.1, "asymmetry": 0.38, "Vzz_axis": "at 15° to its shortest bond (to P)", "isotope": "17O", "quadrupole_coupling_size_MHz": 8.1, "highest_NQR_line_MHz": 2.37}, "O2": {"Vzz_1e21_V_per_m2": 7.84, "asymmetry": 0.05, "Vzz_axis": "towards a neighbouring P", "isotope": "17O", "quadrupole_coupling_size_MHz": 4.86, "highest_NQR_line_MHz": 1.46}, "O3": {"Vzz_1e21_V_per_m2": 11.4, "asymmetry": 0.45, "Vzz_axis": "at 18° to its shortest bond (to P)", "isotope": "17O", "quadrupole_coupling_size_MHz": 7.06, "highest_NQR_line_MHz": 2.04}}}, "structure": {"cell": {"a": 7.977, "b": 5.092, "c": 7.735, "beta": 95.08}, "sites": [["Ba", "2a", 0, 0, 0], ["Ge", "2c", 0, 0, 0.5], ["P", "4i", 0.3695, 0, 0.696], ["O", "4i", 0.2292, 0, 0.5492], ["O", "4i", 0.3175, 0, 0.8795], ["O", "8j", 0.0188, 0.253, 0.3243]], "relaxed_in": "r²SCAN", "starting_structure": "a measured one from the Crystallography Open Database"}, "ground_state": {"method": "r²SCAN", "program": "dft", "energy_above_hull_meV_per_atom": 0, "magnetic_order": "none"}, "notes_on_the_results": {"notes": ["By Löwdin's projections, O1's p orbital along the axis of Vzz holds 1.50 electrons, and the two across it 1.81 each on average; O2's p orbital along the axis of Vzz holds 1.56 electrons, and the two across it 1.76 each on average; O3's p orbital along the axis of Vzz holds 1.51 electrons, and the two across it 1.79 each on average. These counts move charge from anions to cations, so they compare only between sites with like neighbours, and to about 0.03 electron. They can explain a change of tens of percent in a gradient, but no smaller one."]}, "run_times": {"this_property": ["r²SCAN single point with electric field gradients (12 atoms, 256 k-points): 8 s on 4 vCPUs (AMD EPYC).", "r²SCAN single point (12 atoms, 256 k-points): 10 s on 4 vCPUs (AMD EPYC).", "Together these used 72 vCPU-seconds."]}}